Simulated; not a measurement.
{"step": "Mo(NH3)(CO)* → Mo(CO)* + NH3*", "face": "β-Mo₂N(001)", "about": "Part of a network of reactions for the thermal atomic layer deposition of Mo2N on itself. The slab was cut from the crystal at rev-vdW-DF2's lattice (a = 4.244, c = 7.987 Å), and is 10.3 Å thick, with its lowest 67% of atoms held and Mo and N outermost. In rev-vdW-DF2 it had the lowest surface energy of 12 endings with the film's own formula, of 8 low-index faces that aren't polar, each in its smallest cell. In rev-vdW-DF2's tests of this slab with Cl, CO and an adatom, a finer k-mesh than the energies' moved an energy of adsorption by up to 0.03 eV (1.3%), a wider cell (where the site was the same) by 0.01 eV (0.4%), and more held layers by 0.01 eV (0.6%), where the percentages are of those energies' mean size. In rev-vdW-DF2 3.5% of the bulk crystal's phonon modes are imaginary, down to 125i cm⁻¹, so it may distort, though this slab didn't. By that functional's static energies this ending would take up more N wherever the film is stable, so a lone fragment here binds to a face that would probably be partly covered. Vibrations are taken on a rigid slab, so by the reduced mass the stretch of a bond to one of its N, other than H's, can be a quarter or more too low. The film is taken to be this form of the crystal, though it may grow in another, or be amorphous.", "method": "Plane-wave PAW DFT in our DFT code. rev-vdW-DF2 made the structures and vibrations, from starts that learned potentials proposed, and r²SCAN+rVV10, optB88-vdW and RPBE are single points on those structures. optB88-vdW is close kin to rev-vdW-DF2, so their agreement shows little, and RPBE has no dispersion, so it binds large fragments too weakly. A star marks what is adsorbed. Each fragment is alone in its cell on a clean face, where a film that grows is crowded and rough. Energies are electronic, with no zero-point energy unless they say so. The slab is Mo72N36, with its lowest 72 atoms held, in a cell of 1.08 nm² by 27.5 Å, with a dipole correction. Its k-mesh is 2×2 shifted for structures and 3×3 shifted for energies, which are extrapolated from a Gaussian smearing of 0.2 eV. Each energy had a search for lower electronic states. rev-vdW-DF2's also tested for a magnet, and the other methods have spin only where it found one. Wavenumbers are with the slab held still, so by the reduced mass the stretch of a bond to one of its atoms is too low, by up to about half where that atom is much the lighter. Reactants and products are each at their lowest found, and apart, from runs that aren't among those timed here. Atoms count as bonded within 1.22 times the sum of their covalent radii plus 0.1 Å, and hollows of different stacking aren't told apart.", "search": "The learned potential PET-MAD began 18 scans and 40 guesses with the bonds half made, and refined the lowest, which it also tried at 24 other places. Another learned potential climbed from 32 copies of the lowest tops. DFT tried 2 of the lowest paths, and a lower one may exist. Moves between sites and conformers are taken to be faster than the step. One calculator jumped between all these structures, which is the likely cause of any warning on its trajectory's energy.", "known_errors": ["Against 15 barriers of small molecules on Ru, Rh, Ir and NiAl, derived from measurements (three are those of functionals that match molecular beams, one of them RPBE), the mean absolute error was 0.41 eV (46% of the mean size) in rev-vdW-DF2, 0.50 (55%) in r²SCAN+rVV10, 0.35 (39%) in optB88-vdW and 0.16 (18%) in RPBE. On average rev-vdW-DF2 put the 7 from the gas 0.56 eV (77%) too low, the 5 splittings on the surface 0.29 eV (31%) too low and the 3 recombinations 0.28 eV (22%) too high. In rev-vdW-DF2, 29 differences between them of over 0.2 eV (0.87 on average) were 58% off, and 86% had the right sign. So rev-vdW-DF2 missed our pass mark (0.2 eV and 25%, with differences under 50% off and 85% right in sign). RPBE met it. Trends between faces are barely tested. No measured case had a halogen, a precursor or a large ligand, or was on Mo or a silicide.", "In all 26 whole reactions that were checked against tabulated enthalpies (of metal halides, carbonyls and RuO₄), all four methods put the way from the gaseous precursor to the film too far uphill, by a mean 1.6 to 1.9 eV a molecule (47% to 57% of the mean size). Their spread doesn't show this error, and how it's shared among the steps is unknown.", "A random 162 steps were searched again on PET-MAD alone, about three times as hard and from another seed. In rev-vdW-DF2 its top was over 0.1 eV lower (about 14% of a typical barrier) in 24, and that much higher in 11. Only 10 of the lower ones were converged saddles that lead to the products, and those were at most 0.5 eV lower.", "As a test of the program alone, VASP made r²SCAN+rVV10 single points on the same structures for 1099 steps of smaller fragments without spin. Its barriers differed from our DFT code's by a mean 0.004 eV (0.6% of their mean size), and by at most 0.03."], "outcome": "The top is a saddle that was converged on DFT's forces, with a negative curvature along its mode. DFT relaxations from its two sides gave the structures before and after it. Those could stop at 0.05 eV/Å, so either may be a shelf and no true minimum.", "top_above_the_reactants_eV": {"rev-vdW-DF2": 1.03, "r²SCAN+rVV10": 1.17, "optB88-vdW": 1.13, "RPBE": 1.22, "range": "0.19 eV, 17% of their mean size (0.14 eV without RPBE)"}, "reaction_energy_eV": {"rev-vdW-DF2": 0.18, "r²SCAN+rVV10": 0.22, "optB88-vdW": 0.16, "RPBE": 0.41, "range": "0.25 eV, 103% of their mean size (0.06 eV without RPBE)", "signs": "agree"}, "rates": {"about": "By transition-state theory, at kT/h over the highest in free energy of the top and the two sides, with no tunnelling, diffusion or count of equivalent paths. Where two fragments meet, a constant is per site, and is to be multiplied by both coverages. The adsorbate's atoms vibrate harmonically on a rigid slab, with imaginary modes and those under 50 cm⁻¹ raised to that, which understates the entropy of what is loosely bound.", "°C": [200, 300, 400], "forward": {"rev-vdW-DF2_zero_point_change_to_the_top_eV": -0.1, "rev-vdW-DF2_prefactor_over_the_top_at_300_°C_per_s": "2.5e+12", "log10_rate_constant_per_s": {"rev-vdW-DF2": [2.4, 4.2, 5.5], "r²SCAN+rVV10": [0.9, 3.0, 4.5], "optB88-vdW": [1.4, 3.3, 4.7], "RPBE": [0.4, 2.5, 4.0], "range": [2.0, 1.7, 1.5], "range_without_RPBE": [1.5, 1.2, 1.0]}}, "backward": {"rev-vdW-DF2_zero_point_change_to_the_top_eV": -0.09, "rev-vdW-DF2_prefactor_over_the_top_at_300_°C_per_s": "1.6e+12", "log10_rate_constant_per_s": {"rev-vdW-DF2": [4.0, 5.5, 6.5], "r²SCAN+rVV10": [3.0, 4.7, 5.8], "optB88-vdW": [2.8, 4.5, 5.7], "RPBE": [4.4, 5.8, 6.8], "range": [1.6, 1.3, 1.1], "range_without_RPBE": [1.2, 1.0, 0.8]}}}, "in_rev-vdW-DF2": {"apart": {"Mo(NH3)(CO)*": "Mo to 3 Mo and 1 N; C to 1 Mo", "Mo(CO)*": "Mo to 3 Mo and 1 N; C to 1 Mo; O to 1 Mo", "NH3*": "N to 1 Mo"}, "along_the_path": {"before": {"eV_against_the_top_on_the_structures_mesh": -0.9, "parting_Mo1–N4_Å": 2.27, "bonded": "Mo to 3 Mo and 1 N; C to 4 Mo"}, "top": {"eV_against_the_top_on_the_structures_mesh": 0.0, "parting_Mo1–N4_Å": 3.16, "bonded": "Mo to 3 Mo and 1 N; C to 4 Mo"}, "after": {"eV_against_the_top_on_the_structures_mesh": -0.92, "parting_Mo1–N4_Å": 4.04, "bonded": "Mo to 3 Mo and 1 N; C to 4 Mo; N to 1 Mo"}}, "at_the_top": {"bonds_to_the_slab_Å": {"Mo1–N(s)": [2.02], "Mo1–Mo(s)": [2.25, 2.67, 3.19], "C2–Mo(s)": [2.26, 2.28, 2.41, 2.48]}, "own_bonds_Å": {"Mo1–C2": 2.22, "Mo1–O3": 2.09, "C2–O3": 1.32, "N4–H5": 1.03, "N4–H6": 1.02, "N4–H7": 1.02}, "bader_charge_e": -0.45, "bader_charges_e": {"Mo1": 0.74, "C2": -0.1, "O3": -1.07, "N4": -1.11, "H5": 0.35, "H6": 0.37, "H7": 0.38}, "work_function_eV": {"clean": 4.15, "with_it": 4.15}, "d_band_centre_of_the_bonded_atoms_when_clean_eV": -0.31, "largest_move_of_a_slab_atom_Å": 0.37, "wavenumbers_cm-1": "167i 93 112 134 150 203 207 246 260 344 367 389 436 481 639 1117 1525 1549 3232 3441 3513", "structure_Å": "Mo1 0.00 0.00 1.51; C2 -2.10 -0.45 0.97; O3 -1.91 -0.36 2.27; N4 -0.22 2.99 2.53; H5 0.45 2.81 1.77; H6 -0.01 3.83 3.07; H7 -1.19 2.96 2.21; Mo(s) -0.66 1.07 -0.36; N(s) 1.25 -0.74 0.10; Mo(s) -0.62 -1.96 -0.19; Mo(s) 2.50 0.97 -0.23; Mo(s) -3.41 -1.90 -0.22; Mo(s) -3.47 0.86 -0.25"}}, "doubts": ["Some of these results are doubtful; see the notes after them."], "notes_on_the_results": {"doubts": ["NH3* had the program's warning on its electronic state: density in vacuum."]}, "run_times": ["a search for a fragment's poses with the learned potential PET-MAD (115 atoms): 1,552 s on 16 vCPUs (AMD EPYC).", "a search for a step's saddles with the learned potential PET-MAD (115 atoms): 2,177 s on 16 vCPUs (AMD EPYC).", "rev-vdW-DF2 search for a saddle and its ends in our DFT code, with the learned potential PET-MAD choosing the steps, 2 runs (115 atoms): 327 to 2,776 s each on 16 vCPUs (AMD EPYC, Intel Xeon).", "rev-vdW-DF2 relaxation of a slab in our DFT code (108 atoms): 56 s on 16 vCPUs (AMD EPYC).", "rev-vdW-DF2 single point on a slab in our DFT code, with a search for lower electronic states, 3 runs (108 to 115 atoms): 31 to 1,487 s each on 16 vCPUs (AMD EPYC, Intel Xeon).", "r²SCAN+rVV10 single point on a slab in our DFT code, with a search for lower electronic states, 2 runs (108 to 115 atoms): 227 to 281 s each on 16 vCPUs (AMD EPYC).", "optB88-vdW single point on a slab in our DFT code, with a search for lower electronic states, 2 runs (108 to 115 atoms): 82 to 95 s each on 16 vCPUs (AMD EPYC, Intel Xeon).", "RPBE single point on a slab in our DFT code, with a search for lower electronic states, 2 runs (108 to 115 atoms): 56 to 122 s each on 16 vCPUs (AMD EPYC, Intel Xeon).", "searches for saddles and their ends with a learned potential, and not DFT (115 atoms): 30 s on one shared H100.", "rev-vdW-DF2 force constants of an adsorbate by finite differences in our DFT code, 2 runs (115 atoms): 455 to 1,196 s each on 16 vCPUs (AMD EPYC, Intel Xeon)."]}